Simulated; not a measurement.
{"material": "amorphous Al₀.₉Ga₀.₁O₁.₅ on Si", "family": "amorphous insulators on silicon, germanium and other cubic channels", "design": {"channel": "Si", "host": "Al", "guest": "Ga", "share": 0.1, "nitrogen": 0}, "what": "one periodic stack of amorphous Al₀.₉Ga₀.₁O₁.₅ and Si(001), with two interfaces", "formula": "Al49Ga5O97Si88", "method": "A stack is periodic, with two abrupt interfaces on Si(001), and has no native oxide, interlayer, hydrogen or fixed charge. The insulator has just enough extra anions to take the electrons of the faces' cut bonds. The insulator was melted and quenched between the faces by the learned potential PET-MAD, with every mass set to 25 u, under restraints that keep the channel whole, its back bonds free of anions, the anions apart and the film unpolarised. Then r²SCAN relaxed it for up to about eight steps at one k-point, with the channel's inner planes held, and lined up the two sides by the potentials at their atoms. The insulator's edges are medians over 6 cells of the glass alone, which PET-MAD quenched and r²SCAN relaxed. They are from PBE0 with 1/ε∞ of exact exchange, in one snapshot of PET-MAD's zero-point and 300 K vibrations. The channel's edges are HSE06's at r²SCAN's lattice, with the valence edge raised as spin–orbit coupling raises r²SCAN's. The code is our DFT code, but for the channel's lattice and spin–orbit shift and the glass's ε∞, which are VASP's.", "check_against_measurements": {"summary": "This method failed its check, against internal photoemission from one group on 12 channels and photoemission from seven groups on silicon. Between channels, a change in the insulator's conduction edge over the channel's valence edge was 0.68 eV off (root mean square), where 0.5 was allowed and predicting no change gives 0.70. A change of insulator was 0.69 eV off for electrons, against 0.64, and 0.87 for holes, against 0.92. Without silica, both were about twice as far off as predicting no change. Against internal photoemission, the conduction edges of insulators other than silica lay 0.5 eV too low on silicon, on average, and 0.5 eV too high on germanium. Barriers for holes were 0.7 eV too high on average, and Al₂O₃'s and HfO₂'s on silicon 0.9 to 2.3 eV too high. Nine of the alloy channels weren't compared, SiGe among them. The channel's gap, which the barrier for electrons subtracts, is unchecked, as are the density, the permittivity and the bonds.", "properties": {}}, "caveats": ["The potential feels no long-range field, and it sets where the ions near the interface end up, and so the interface's dipole. Melting eight pairs again in r²SCAN moved their mean barriers by up to 0.7 eV, and the standard errors leave that out.", "A stack has a gap if r²SCAN gives it over 0.3 eV at its one k-point. The others are averaged in, and the mean is unsound if they are the majority.", "By our own rule, a cell is partly crystallised if its cations' strongest Bragg peak is over half a perfect crystal's. Glassy ones have 0.15 to 0.4 of it, and some lie between.", "The hybrid's gaps of these glasses can miss those of real films by about 2 eV either way. Silica's is 9.9 eV against a measured 8.9 (Afanas'ev and Stesmans, 2000)."], "why_null": "On silicon, melts by this potential put the conduction edges of Al₂O₃, AlN and ZrO₂ 0.9 to 1.7 eV below those from internal photoemission, so such melts' barriers are left null where the cations are mostly Al or mostly Zr.", "against_photoemission": "This very pair wasn't compared. In the check's Al₂O₃ on Si, the insulator's conduction edge over the channel's valence edge is 1.37 eV below the median of 4 series of measurements (whose values span 0.6 eV), and the barrier for holes is 1.87 eV above the median of 6 series of measurements (whose values span 1.0 eV). This design may miss by another amount.", "this_stack": {"electron_barrier_ev": null, "hole_barrier_ev": null, "r2scan_gap_at_one_k_point_ev": 0.887}, "mean_of_all_stacks": {"electron_barrier_ev": null, "hole_barrier_ev": null, "percent_with_a_gap": 80.0}, "partly_crystallised": false, "strongest_bragg_peak_of_the_cations": 0.135, "mean_atom_of_the_channel_faces": {"bonds_to_insulator_anions": 2.0, "bonds_to_insulator_cations": 0.0, "bonds_along_the_face": 0.0, "share_with_under_four_bonds": 0.0}, "largest_force_left_ev_angstrom": 0.138, "quench_ps": 13.8, "structure_from_learned_potential": {"lattice_angstrom": [[10.88, 0.0, 0.0], [0.0, 10.88, 0.0], [0.0, 0.0, 30.918]], "sites_fractional": [["Si", 0.9706, 0.9823, 0.4334], ["Si", 0.2615, 0.2782, 0.4462], ["Si", 0.9716, 0.4653, 0.4414], ["Si", 0.2649, 0.7837, 0.4461], ["Si", 0.4845, 0.9818, 0.4423], ["Si", 0.7526, 0.2698, 0.4381], ["Si", 0.4834, 0.4709, 0.4483], ["Si", 0.772, 0.7732, 0.4437], ["Si", 0.1222, 0.3727, 0.3971], ["Si", 0.3713, 0.1288, 0.4012], ["Si", 0.1237, 0.874, 0.3958], ["Si", 0.3722, 0.6243, 0.4051], ["Si", 0.6159, 0.3799, 0.3954], ["Si", 0.861, 0.126, 0.3936], ["Si", 0.6244, 0.872, 0.3981], ["Si", 0.8737, 0.6234, 0.4001], ["Si", 0.9988, 0.2469, 0.3522], ["Si", 0.25, 0.0035, 0.3535], ["Si", 0.9995, 0.7448, 0.3532], ["Si", 0.2502, 0.5031, 0.3551], ["Si", 0.4959, 0.2476, 0.3531], ["Si", 0.7425, 0.9963, 0.3511], ["Si", 0.4968, 0.7445, 0.3553], ["Si", 0.7482, 0.5031, 0.3532], ["Si", 0.125, 0.125, 0.3079], ["Si", 0.375, 0.375, 0.3079], ["Si", 0.125, 0.625, 0.3079], ["Si", 0.375, 0.875, 0.3079], ["Si", 0.625, 0.125, 0.3079], ["Si", 0.875, 0.375, 0.3079], ["Si", 0.625, 0.625, 0.3079], ["Si", 0.875, 0.875, 0.3079], ["Si", 0.0, 0.0, 0.2639], ["Si", 0.25, 0.25, 0.2639], ["Si", 0.0, 0.5, 0.2639], ["Si", 0.25, 0.75, 0.2639], ["Si", 0.5, 0.0, 0.2639], ["Si", 0.75, 0.25, 0.2639], ["Si", 0.5, 0.5, 0.2639], ["Si", 0.75, 0.75, 0.2639], ["Si", 0.125, 0.375, 0.2199], ["Si", 0.375, 0.125, 0.2199], ["Si", 0.125, 0.875, 0.2199], ["Si", 0.375, 0.625, 0.2199], ["Si", 0.625, 0.375, 0.2199], ["Si", 0.875, 0.125, 0.2199], ["Si", 0.625, 0.875, 0.2199], ["Si", 0.875, 0.625, 0.2199], ["Si", 0.0, 0.25, 0.1759], ["Si", 0.25, 0.0, 0.1759], ["Si", 0.0, 0.75, 0.1759], ["Si", 0.25, 0.5, 0.1759], ["Si", 0.5, 0.25, 0.1759], ["Si", 0.75, 0.0, 0.1759], ["Si", 0.5, 0.75, 0.1759], ["Si", 0.75, 0.5, 0.1759], ["Si", 0.125, 0.125, 0.132], ["Si", 0.375, 0.375, 0.132], ["Si", 0.125, 0.625, 0.132], ["Si", 0.375, 0.875, 0.132], ["Si", 0.625, 0.125, 0.132], ["Si", 0.875, 0.375, 0.132], ["Si", 0.625, 0.625, 0.132], ["Si", 0.875, 0.875, 0.132], ["Si", 0.9989, 0.0021, 0.0854], ["Si", 0.2512, 0.2481, 0.0874], ["Si", 0.0021, 0.4994, 0.0893], ["Si", 0.2432, 0.7569, 0.0884], ["Si", 0.5037, 0.9943, 0.0893], ["Si", 0.7496, 0.2542, 0.0881], ["Si", 0.5025, 0.4997, 0.087], ["Si", 0.7512, 0.7502, 0.0861], ["Si", 0.1239, 0.3747, 0.0447], ["Si", 0.3794, 0.1177, 0.0464], ["Si", 0.1248, 0.8797, 0.0392], ["Si", 0.3732, 0.6322, 0.0478], ["Si", 0.6338, 0.3816, 0.0415], ["Si", 0.873, 0.1331, 0.043], ["Si", 0.6284, 0.8794, 0.0419], ["Si", 0.8821, 0.6225, 0.0443], ["Si", 0.9832, 0.2738, 0.999], ["Si", 0.2786, 0.9831, 0.9974], ["Si", 0.0192, 0.7271, 0.9986], ["Si", 0.2337, 0.522, 0.0059], ["Si", 0.5202, 0.2289, 0.0061], ["Si", 0.7318, 0.0297, 0.998], ["Si", 0.4779, 0.7699, 0.0028], ["Si", 0.7822, 0.4886, 0.9959], ["O", 0.3208, 0.5758, 0.8811], ["O", 0.0697, 0.1129, 0.6535], ["Al", 0.6491, 0.5513, 0.767], ["O", 0.6229, 0.1314, 0.9864], ["Al", 0.1971, 0.5367, 0.8411], ["O", 0.7201, 0.1751, 0.7655], ["O", 0.6064, 0.7566, 0.6476], ["Al", 0.5925, 0.4664, 0.5472], ["O", 0.5977, 0.8329, 0.5636], ["O", 0.1292, 0.8008, 0.5813], ["O", 0.4939, 0.5442, 0.7482], ["O", 0.0295, 0.485, 0.4892], ["Al", 0.3376, 0.5958, 0.7717], ["O", 0.834, 0.1851, 0.6221], ["O", 0.8086, 0.5502, 0.6516], ["O", 0.4094, 0.2516, 0.8313], ["O", 0.6815, 0.8276, 0.9055], ["O", 0.8361, 0.0506, 0.8534], ["Al", 0.9759, 0.932, 0.7535], ["O", 0.5981, 0.5951, 0.8796], ["Al", 0.5659, 0.9203, 0.8736], ["Ga", 0.1807, 0.2428, 0.6487], ["O", 0.6856, 0.5879, 0.5674], ["O", 0.3593, 0.9062, 0.5706], ["O", 0.095, 0.6023, 0.8859], ["O", 0.474, 0.9466, 0.6443], ["Al", 0.7928, 0.7575, 0.7603], ["Al", 0.2979, 0.2138, 0.7389], ["O", 0.4375, 0.8302, 0.7249], ["Ga", 0.3431, 0.0748, 0.5652], ["O", 0.524, 0.0644, 0.8918], ["Al", 0.6642, 0.6228, 0.6698], ["O", 0.6668, 0.3528, 0.5751], ["O", 0.5996, 0.4405, 0.8091], ["O", 0.858, 0.7326, 0.5769], ["O", 0.9415, 0.9864, 0.5648], ["O", 0.0775, 0.383, 0.646], ["Al", 0.6457, 0.4297, 0.8656], ["O", 0.7671, 0.4568, 0.7391], ["Al", 0.1643, 0.1604, 0.9219], ["Al", 0.9936, 0.0309, 0.856], ["O", 0.0936, 0.1565, 0.8693], ["O", 0.3255, 0.4375, 0.6541], ["O", 0.3763, 0.8823, 0.4531], ["Al", 0.868, 0.124, 0.5677], ["O", 0.1166, 0.9545, 0.724], ["Al", 0.8415, 0.8733, 0.9154], ["O", 0.3276, 0.4683, 0.8083], ["O", 0.6821, 0.2303, 0.4815], ["Al", 0.0941, 0.1336, 0.513], ["O", 0.9731, 0.8635, 0.6468], ["O", 0.1178, 0.3887, 0.8406], ["O", 0.9975, 0.9216, 0.897], ["Al", 0.2903, 0.9268, 0.7164], ["Al", 0.8138, 0.3035, 0.7518], ["O", 0.1796, 0.4135, 0.5623], ["Al", 0.0378, 0.758, 0.8997], ["O", 0.1492, 0.6047, 0.6395], ["O", 0.8895, 0.0569, 0.7116], ["Ga", 0.7725, 0.1758, 0.8256], ["Al", 0.1738, 0.4733, 0.6863], ["Al", 0.4533, 0.3736, 0.7955], ["O", 0.3782, 0.8739, 0.9844], ["O", 0.7406, 0.5679, 0.9541], ["O", 0.4405, 0.4632, 0.5735], ["Al", 0.6745, 0.2227, 0.6058], ["O", 0.2134, 0.7722, 0.4954], ["O", 0.2472, 0.0282, 0.9458], ["O", 0.5131, 0.3676, 0.8981], ["O", 0.5373, 0.5214, 0.6641], ["O", 0.8766, 0.8787, 0.4528], ["O", 0.2877, 0.4917, 0.9557], ["Al", 0.9547, 0.4095, 0.8339], ["O", 0.8902, 0.3017, 0.7007], ["Al", 0.2188, 0.6193, 0.9243], ["Al", 0.2073, 0.0142, 0.8072], ["O", 0.5715, 0.2003, 0.6476], ["Al", 0.0414, 0.6213, 0.7645], ["Al", 0.221, 0.8678, 0.5396], ["Al", 0.0995, 0.4893, 0.6044], ["Al", 0.3773, 0.3714, 0.9289], ["Al", 0.498, 0.0846, 0.6734], ["O", 0.4185, 0.7058, 0.805], ["O", 0.3771, 0.6977, 0.6153], ["O", 0.0449, 0.9807, 0.804], ["Al", 0.9202, 0.1657, 0.6697], ["O", 0.702, 0.1177, 0.5605], ["O", 0.4228, 0.29, 0.9738], ["O", 0.2821, 0.5486, 0.7208], ["O", 0.2711, 0.2729, 0.9015], ["O", 0.8147, 0.4667, 0.8631], ["O", 0.7289, 0.727, 0.4904], ["O", 0.1984, 0.2972, 0.7058], ["Al", 0.2982, 0.9053, 0.904], ["O", 0.4244, 0.3198, 0.7407], ["O", 0.8918, 0.2917, 0.802], ["O", 0.5631, 0.9106, 0.8165], ["O", 0.535, 0.0241, 0.4889], ["O", 0.1955, 0.2493, 0.4939], ["O", 0.9584, 0.4861, 0.5759], ["O", 0.9572, 0.7575, 0.7541], ["Al", 0.0859, 0.9525, 0.6677], ["Al", 0.4479, 0.8546, 0.7842], ["O", 0.9836, 0.23, 0.542], ["Al", 0.4232, 0.4599, 0.704], ["O", 0.1801, 0.637, 0.7933], ["O", 0.0631, 0.2121, 0.9609], ["O", 0.1336, 0.6254, 0.9827], ["Al", 0.8864, 0.4673, 0.6948], ["O", 0.9549, 0.76, 0.9523], ["O", 0.0257, 0.0565, 0.4732], ["Al", 0.2206, 0.7466, 0.626], ["Al", 0.9662, 0.8489, 0.5908], ["Ga", 0.4504, 0.67, 0.8623], ["O", 0.6688, 0.261, 0.8586], ["O", 0.1998, 0.7823, 0.9192], ["O", 0.9562, 0.5545, 0.8074], ["Al", 0.2262, 0.2562, 0.8428], ["O", 0.2246, 0.1724, 0.7897], ["O", 0.0272, 0.5242, 0.7174], ["O", 0.8033, 0.9162, 0.7661], ["O", 0.8052, 0.9759, 0.9576], ["O", 0.3558, 0.0859, 0.7062], ["O", 0.8636, 0.3637, 0.4525], ["O", 0.2869, 0.2044, 0.604], ["O", 0.5231, 0.69, 0.9624], ["O", 0.8861, 0.7379, 0.875], ["O", 0.6952, 0.6821, 0.7229], ["O", 0.3707, 0.3744, 0.4616], ["O", 0.196, 0.031, 0.5379], ["Al", 0.0327, 0.3885, 0.5329], ["Al", 0.4195, 0.5395, 0.6232], ["O", 0.554, 0.4939, 0.4936], ["O", 0.232, 0.871, 0.6634], ["O", 0.7336, 0.6607, 0.8014], ["Al", 0.8388, 0.6194, 0.8425], ["Al", 0.6461, 0.6747, 0.9273], ["Al", 0.4845, 0.8309, 0.6011], ["Al", 0.5175, 0.2115, 0.8727], ["Al", 0.8317, 0.5755, 0.5926], ["Al", 0.7434, 0.0377, 0.736], ["O", 0.8833, 0.3797, 0.9828], ["O", 0.3048, 0.9291, 0.7749], ["O", 0.4367, 0.8237, 0.8893], ["O", 0.4457, 0.1983, 0.5432], ["Al", 0.5961, 0.1453, 0.5173], ["O", 0.2543, 0.9858, 0.8592], ["Ga", 0.3356, 0.3305, 0.5626], ["Al", 0.7111, 0.742, 0.5452], ["Al", 0.5506, 0.8582, 0.6856], ["O", 0.6137, 0.9991, 0.7066]]}, "structure_after_r2scan": {"lattice_angstrom": [[10.88, 0.0, 0.0], [0.0, 10.88, 0.0], [0.0, 0.0, 30.918]], "sites_fractional": [["Si", 0.9754, 0.9796, 0.4312], ["Si", 0.2572, 0.2796, 0.4446], ["Si", 0.9769, 0.4659, 0.4394], ["Si", 0.2704, 0.7823, 0.4441], ["Si", 0.4872, 0.9834, 0.4407], ["Si", 0.7578, 0.2695, 0.4365], ["Si", 0.4843, 0.4664, 0.4475], ["Si", 0.7751, 0.7729, 0.4409], ["Si", 0.1232, 0.3736, 0.3947], ["Si", 0.37, 0.1288, 0.4013], ["Si", 0.1272, 0.8709, 0.3947], ["Si", 0.3762, 0.6227, 0.4053], ["Si", 0.617, 0.3773, 0.3951], ["Si", 0.8645, 0.1249, 0.3932], ["Si", 0.6259, 0.8729, 0.3971], ["Si", 0.876, 0.6229, 0.3992], ["Si", 0.9987, 0.2464, 0.3512], ["Si", 0.2508, 0.0031, 0.353], ["Si", 1.0, 0.7448, 0.3523], ["Si", 0.2531, 0.5039, 0.3543], ["Si", 0.4951, 0.2473, 0.3528], ["Si", 0.7442, 0.997, 0.3506], ["Si", 0.4977, 0.7447, 0.3547], ["Si", 0.7485, 0.5025, 0.3528], ["Si", 0.125, 0.125, 0.3079], ["Si", 0.375, 0.375, 0.3079], ["Si", 0.125, 0.625, 0.3079], ["Si", 0.375, 0.875, 0.3079], ["Si", 0.625, 0.125, 0.3079], ["Si", 0.875, 0.375, 0.3079], ["Si", 0.625, 0.625, 0.3079], ["Si", 0.875, 0.875, 0.3079], ["Si", 0.0, 0.0, 0.2639], ["Si", 0.25, 0.25, 0.2639], ["Si", 0.0, 0.5, 0.2639], ["Si", 0.25, 0.75, 0.2639], ["Si", 0.5, 0.0, 0.2639], ["Si", 0.75, 0.25, 0.2639], ["Si", 0.5, 0.5, 0.2639], ["Si", 0.75, 0.75, 0.2639], ["Si", 0.125, 0.375, 0.2199], ["Si", 0.375, 0.125, 0.2199], ["Si", 0.125, 0.875, 0.2199], ["Si", 0.375, 0.625, 0.2199], ["Si", 0.625, 0.375, 0.2199], ["Si", 0.875, 0.125, 0.2199], ["Si", 0.625, 0.875, 0.2199], ["Si", 0.875, 0.625, 0.2199], ["Si", 0.0, 0.25, 0.1759], ["Si", 0.25, 0.0, 0.1759], ["Si", 0.0, 0.75, 0.1759], ["Si", 0.25, 0.5, 0.1759], ["Si", 0.5, 0.25, 0.1759], ["Si", 0.75, 0.0, 0.1759], ["Si", 0.5, 0.75, 0.1759], ["Si", 0.75, 0.5, 0.1759], ["Si", 0.125, 0.125, 0.132], ["Si", 0.375, 0.375, 0.132], ["Si", 0.125, 0.625, 0.132], ["Si", 0.375, 0.875, 0.132], ["Si", 0.625, 0.125, 0.132], ["Si", 0.875, 0.375, 0.132], ["Si", 0.625, 0.625, 0.132], ["Si", 0.875, 0.875, 0.132], ["Si", 0.9996, 0.0016, 0.0851], ["Si", 0.2518, 0.2474, 0.0871], ["Si", 0.0026, 0.4993, 0.0887], ["Si", 0.2442, 0.7555, 0.0878], ["Si", 0.5037, 0.9933, 0.0888], ["Si", 0.7506, 0.2535, 0.0876], ["Si", 0.5032, 0.4991, 0.0866], ["Si", 0.7512, 0.7499, 0.0857], ["Si", 0.1244, 0.3735, 0.0436], ["Si", 0.38, 0.1175, 0.0455], ["Si", 0.1248, 0.8783, 0.0379], ["Si", 0.3743, 0.6317, 0.0463], ["Si", 0.6336, 0.3802, 0.0407], ["Si", 0.8746, 0.132, 0.0423], ["Si", 0.6286, 0.8783, 0.0406], ["Si", 0.8812, 0.6214, 0.043], ["Si", 0.9833, 0.2732, 0.9979], ["Si", 0.2804, 0.9814, 0.9966], ["Si", 0.0189, 0.7253, 0.997], ["Si", 0.2332, 0.5222, 0.0049], ["Si", 0.5232, 0.2255, 0.0049], ["Si", 0.7339, 0.0292, 0.9972], ["Si", 0.4781, 0.7693, 0.0007], ["Si", 0.7831, 0.4847, 0.9951], ["O", 0.3251, 0.5749, 0.8796], ["O", 0.0823, 0.1096, 0.6535], ["Al", 0.6547, 0.5399, 0.7686], ["O", 0.6262, 0.1307, 0.9838], ["Al", 0.2053, 0.5352, 0.8392], ["O", 0.7276, 0.1786, 0.7638], ["O", 0.6116, 0.7463, 0.6414], ["Al", 0.609, 0.4608, 0.5454], ["O", 0.6095, 0.8293, 0.5609], ["O", 0.1446, 0.7998, 0.5797], ["O", 0.5078, 0.5477, 0.7462], ["O", 0.0409, 0.4814, 0.4866], ["Al", 0.348, 0.5946, 0.7703], ["O", 0.8465, 0.1778, 0.6218], ["O", 0.8236, 0.5507, 0.6489], ["O", 0.4159, 0.246, 0.8316], ["O", 0.6895, 0.8236, 0.9044], ["O", 0.8453, 0.0549, 0.85], ["Al", 0.9883, 0.9311, 0.753], ["O", 0.6053, 0.5955, 0.8772], ["Al", 0.5743, 0.9178, 0.8731], ["Ga", 0.1942, 0.2375, 0.6484], ["O", 0.7051, 0.5825, 0.5633], ["O", 0.3744, 0.9036, 0.5704], ["O", 0.0992, 0.5999, 0.883], ["O", 0.4929, 0.9355, 0.6452], ["Al", 0.8003, 0.7622, 0.7567], ["Al", 0.3113, 0.2092, 0.7378], ["O", 0.4527, 0.827, 0.724], ["Ga", 0.3568, 0.0709, 0.5647], ["O", 0.5323, 0.0622, 0.8906], ["Al", 0.6789, 0.6219, 0.6664], ["O", 0.6814, 0.348, 0.5749], ["O", 0.6058, 0.4333, 0.8088], ["O", 0.8731, 0.7325, 0.5732], ["O", 0.9625, 0.9883, 0.5609], ["O", 0.0936, 0.3786, 0.6441], ["Al", 0.652, 0.4297, 0.8662], ["O", 0.7727, 0.4623, 0.7355], ["Al", 0.1667, 0.1618, 0.9216], ["Al", 0.0009, 0.0299, 0.8546], ["O", 0.1012, 0.155, 0.8678], ["O", 0.3419, 0.4341, 0.6529], ["O", 0.3795, 0.8835, 0.4516], ["Al", 0.8812, 0.1223, 0.567], ["O", 0.1285, 0.9488, 0.7229], ["Al", 0.8485, 0.8709, 0.9162], ["O", 0.3374, 0.467, 0.8065], ["O", 0.6914, 0.2294, 0.4808], ["Al", 0.0971, 0.1203, 0.5134], ["O", 0.9851, 0.8657, 0.6433], ["O", 0.1255, 0.3875, 0.8376], ["O", 0.0009, 0.9209, 0.8955], ["Al", 0.3066, 0.9213, 0.715], ["Al", 0.82, 0.3076, 0.7498], ["O", 0.2022, 0.4055, 0.5613], ["Al", 0.042, 0.7567, 0.897], ["O", 0.1635, 0.5991, 0.6371], ["O", 0.9027, 0.0565, 0.712], ["Ga", 0.7797, 0.1818, 0.8246], ["Al", 0.1881, 0.4714, 0.6841], ["Al", 0.4588, 0.3663, 0.7964], ["O", 0.3789, 0.8732, 0.9802], ["O", 0.7405, 0.5603, 0.9521], ["O", 0.4599, 0.4602, 0.5738], ["Al", 0.6872, 0.217, 0.6051], ["O", 0.2216, 0.7686, 0.494], ["O", 0.2482, 0.0288, 0.9448], ["O", 0.5162, 0.3698, 0.8966], ["O", 0.5537, 0.5169, 0.6637], ["O", 0.8785, 0.8789, 0.4507], ["O", 0.29, 0.4911, 0.9545], ["Al", 0.9629, 0.4126, 0.8328], ["O", 0.8983, 0.3021, 0.6991], ["Al", 0.2207, 0.6174, 0.9227], ["Al", 0.2192, 0.01, 0.8063], ["O", 0.5828, 0.1907, 0.6461], ["Al", 0.0495, 0.6205, 0.7623], ["Al", 0.2385, 0.8643, 0.538], ["Al", 0.1139, 0.4829, 0.6014], ["Al", 0.3806, 0.3716, 0.9283], ["Al", 0.515, 0.0729, 0.6733], ["O", 0.4268, 0.7035, 0.8042], ["O", 0.3885, 0.6922, 0.6129], ["O", 0.057, 0.9781, 0.8031], ["Al", 0.9327, 0.1627, 0.6696], ["O", 0.7154, 0.1139, 0.5592], ["O", 0.4291, 0.2836, 0.9705], ["O", 0.2961, 0.5464, 0.7189], ["O", 0.2741, 0.2738, 0.9004], ["O", 0.8203, 0.4689, 0.8606], ["O", 0.7341, 0.7232, 0.4875], ["O", 0.2138, 0.2945, 0.7045], ["Al", 0.304, 0.9044, 0.9044], ["O", 0.4363, 0.3184, 0.7408], ["O", 0.8967, 0.2981, 0.8002], ["O", 0.574, 0.9074, 0.8158], ["O", 0.5408, 0.0251, 0.4871], ["O", 0.1791, 0.2554, 0.4919], ["O", 0.9775, 0.484, 0.5726], ["O", 0.9655, 0.7562, 0.7506], ["Al", 0.0989, 0.9476, 0.6668], ["Al", 0.4594, 0.8514, 0.7832], ["O", 0.9953, 0.2251, 0.5419], ["Al", 0.4374, 0.4575, 0.7034], ["O", 0.1888, 0.6334, 0.7908], ["O", 0.0605, 0.2136, 0.9583], ["O", 0.1335, 0.6244, 0.98], ["Al", 0.8999, 0.4666, 0.6916], ["O", 0.9558, 0.7575, 0.9497], ["O", 0.0366, 0.0493, 0.471], ["Al", 0.2344, 0.742, 0.6243], ["Al", 0.9818, 0.8486, 0.5876], ["Ga", 0.4551, 0.6697, 0.8621], ["O", 0.6755, 0.2616, 0.859], ["O", 0.203, 0.7802, 0.9163], ["O", 0.9617, 0.5546, 0.8046], ["Al", 0.2314, 0.2517, 0.8422], ["O", 0.2351, 0.1686, 0.7882], ["O", 0.0395, 0.5225, 0.7149], ["O", 0.8181, 0.9179, 0.7671], ["O", 0.8077, 0.9766, 0.9563], ["O", 0.3704, 0.081, 0.7054], ["O", 0.8679, 0.3654, 0.4498], ["O", 0.3018, 0.1976, 0.6045], ["O", 0.5244, 0.6905, 0.9598], ["O", 0.8931, 0.7391, 0.8707], ["O", 0.7001, 0.7198, 0.7141], ["O", 0.3677, 0.3733, 0.4607], ["O", 0.216, 0.0287, 0.5341], ["Al", 0.0692, 0.3715, 0.5255], ["Al", 0.4361, 0.5378, 0.6228], ["O", 0.5586, 0.4838, 0.4926], ["O", 0.2442, 0.8652, 0.6623], ["O", 0.7409, 0.6576, 0.7956], ["Al", 0.8432, 0.6207, 0.8393], ["Al", 0.6504, 0.6719, 0.9266], ["Al", 0.502, 0.8249, 0.601], ["Al", 0.5247, 0.2109, 0.8739], ["Al", 0.8518, 0.5732, 0.5882], ["Al", 0.7561, 0.0374, 0.7369], ["O", 0.8833, 0.3772, 0.9802], ["O", 0.3166, 0.9257, 0.7736], ["O", 0.4426, 0.8236, 0.8877], ["O", 0.4586, 0.196, 0.5433], ["Al", 0.6081, 0.1415, 0.5161], ["O", 0.2632, 0.9826, 0.8584], ["Ga", 0.3581, 0.3267, 0.5663], ["Al", 0.7233, 0.7388, 0.5425], ["Al", 0.5784, 0.8414, 0.6869], ["O", 0.6323, 0.9919, 0.7059]]}, "definitions": "The barrier for holes is the channel's valence edge less the insulator's, and that for electrons is the insulator's conduction edge less the channel's. By our own rule, the glass's valence edge passes over one filled level for every 20 anions, which in oxides usually puts it 0.2 to 0.7 eV under the highest, and with nitrogen can put it further. Its conduction edge passes over up to as many empty levels that are spread over fewer than ten atoms.", "run_times": ["r²SCAN and HSE06 on the channel's crystal in our DFT code (8 atoms): 26 s on 16 vCPUs (Intel Xeon).", "melt, quench and vibrations of the glass with PET-MAD, 6 runs (125 atoms): 2,882 to 3,469 s each on 4 vCPUs (AMD EPYC).", "r²SCAN relaxation of the glass in our DFT code, 6 runs (125 atoms): 82 to 259 s each on 16 vCPUs (AMD EPYC).", "levels of the glass in our DFT code, once with HSE06 and twice with dielectric-dependent PBE0, 6 runs (125 atoms): 186 to 327 s each on 16 vCPUs (AMD EPYC).", "melt and quench of the insulator on the channel with PET-MAD, 10 runs (239 atoms): 1,036 to 1,414 s each on 16 vCPUs (AMD EPYC).", "r²SCAN relaxation of the stack in our DFT code, 10 runs (239 atoms): 105 to 224 s each on 16 vCPUs (Intel Xeon)."]}